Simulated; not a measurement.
{"formula": "W2N", "space_group": "P6_3/mmc", "property": "a calculation that gave no result", "of": {"calculation": "a search for hops corrected by DFT", "settings": {"ion": "N", "by": "vacancy", "directions": 1}}, "method": {"name": "a search for hops corrected by DFT, for the crystal as relaxed in r²SCAN", "program": "UPET 0.3.1, and the DFT code"}, "structure": {"cell": {"a": 2.85, "c": 10.33}, "sites": [["W", "4f", "1/3", "2/3", 0.6118], ["N", "2c", "1/3", "2/3", 0.25]], "relaxed_in": "r²SCAN", "starting_structure": "a calculated one from the Alexandria database"}, "ground_state": {"method": "r²SCAN", "program": "dft", "energy_above_hull_meV_per_atom": 72, "magnetic_order": "none"}, "notes_on_the_results": {"notes": ["No barrier is given for N by vacancies, since DFT didn't settle the saddle in 10 steps from the learned potential's structure. The search ran in the learned potential PET-OMat, in a supercell of 54 atoms that repeats every 8.6 Å, with the crystal's lattice held. The vacancy is neutral, since the crystal is a metal. Energies are counted from the vacancy's lowest form, and the potential's values, in the same supercell, are in brackets. Those come from structures that the potential relaxed and DFT didn't. The hop calculated in r²SCAN is one of 2.85 Å along a, with its saddle at 5.00 eV (2.89). DFT's steps broke off before they had settled the saddle at 5.00 eV, so that energy is only the last step's, and is no result. The potential's own energies, on structures that it relaxed and DFT didn't, give 2.89 eV in this supercell. Taken as they stand, DFT's give a path in the ab plane at 5.00 eV. That figure comes from a run that broke down, so it is no result. Within one search, any second potential only recalculates the energies, with no atom moved, and its figures aren't given here."]}, "run_times": {"this_calculation": ["The learned potential PET-MAD, relaxations and nudged elastic bands for a vacancy's hops (53 atoms, at least 1 path, minima and saddles relaxed again with 323 atoms): 3.7 min on 16 vCPUs (Intel Xeon).", "The learned potential PET-OMat, relaxations and nudged elastic bands for a vacancy's hops (53 atoms, at least 2 paths, minima and saddles relaxed again with 323 atoms): 25 min on 16 vCPUs (AMD EPYC).", "The learned potential PET-OMat, finite-difference Hessian to precondition DFT's steps, 2 runs (53 atoms): 26 to 27 s each on 4 vCPUs (AMD EPYC).", "r²SCAN single point, 13 runs (53 atoms, 100 k-points): 36 s to 2.3 min each on 16 vCPUs, summing to 19 min.", "Together these used 13 vCPU-hours."]}}